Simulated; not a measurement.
{"formula": "C5H6N4O4", "space_group": "P2_1/c", "property": "Bader charges", "method": {"name": "r²SCAN+rVV10, with Bader's analysis of the density", "program": "our DFT code", "known_error": "In our tests on over 100 crystals, our DFT code's and VASP's mean charges of an element differed by 0.01 e in the median, and by about 0.3 e at most, in perchlorates, where our DFT code's match a calculation with all the electrons."}, "notes": ["Sites are numbered by element in the order of the structure's list, and are given only where an element's atoms differ by 0.05 e or more.", "A Bader charge is not an oxidation state: in a salt it's usually smaller, and in an alloy it also counts how the atoms share the space.", "Our own script averages the atoms' charges, and gives any maximum of the density on a bond between two like atoms of a non-metal or metalloid to those atoms.", "The remaining notes are on the crystal's structure and ground state.", "In a crystal of molecules, the gap in r²SCAN+rVV10 was typically 35 to 45% narrower than by G₀W₀ in our tests."], "values": {"mean_charges_e": {"C": 0.2, "H": 0.21, "O": -0.51, "N": -0.06}, "charges_of_unlike_sites_e": {"C1": 0.04, "C2": 0.02, "C3": -0.03, "C4": 0.48, "C5": 0.49, "H1": 0.12, "H2": 0.14, "H3": 0.13, "H4": 0.17, "H5": 0.16, "H6": 0.54, "N1": -1.38, "N2": 0.68, "N3": -0.21, "N4": 0.66}, "mean_basin_volumes_Å3": {"C": 10.2, "H": 5.0, "O": 15.7, "N": 9.2}}, "structure": {"cell": {"a": 3.604, "b": 14.109, "c": 14.616, "beta": 102.8}, "sites": [["C", "4e", 0.0174, 0.2435, 0.0512], ["C", "4e", 0.0157, 0.1328, 0.4374], ["C", "4e", 0.036, 0.662, 0.9754], ["C", "4e", 0.1229, 0.1803, 0.9897], ["C", "4e", 0.1219, 0.1987, 0.3782], ["H", "4e", 0.0307, 0.5604, 0.0862], ["H", "4e", 0.0256, 0.7187, 0.382], ["H", "4e", 0.1241, 0.6119, 0.9281], ["H", "4e", 0.1702, 0.1055, 0.0033], ["H", "4e", 0.169, 0.1818, 0.3095], ["H", "4e", 0.2552, 0.1605, 0.8623], ["O", "4e", 0.222, 0.5307, 0.3993], ["O", "4e", 0.3757, 0.667, 0.7821], ["O", "4e", 0.3758, 0.5201, 0.8267], ["O", "4e", 0.4446, 0.5977, 0.2891], ["N", "4e", 0.1714, 0.2108, 0.9061], ["N", "4e", 0.3639, 0.5275, 0.3295], ["N", "4e", 0.4242, 0.065, 0.8059], ["N", "4e", 0.4349, 0.5816, 0.772]], "relaxed_in": "r²SCAN+rVV10", "starting_structure": "a measured one from the Crystallography Open Database"}, "ground_state": {"method": "r²SCAN+rVV10", "program": "our DFT code", "energy_above_hull_meV_per_atom": 575, "magnetic_order": "none"}, "notes_on_the_results": {"notes": ["The remaining notes are on the crystal's structure and ground state.", "Its volume ends 7% smaller than in the measured structure from which it began. The calculation leaves out thermal and zero-point expansion."]}, "run_times": {"this_property": ["Our DFT code, r²SCAN+rVV10 single point with Bader charges (76 atoms, 56 k-points): 23 s on 16 vCPUs (AMD EPYC)."]}}